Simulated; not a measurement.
{"formula": "Ga(IO3)3", "space_group": "P6_3", "property": "point defect", "of": {"defect": "N on O's site", "site": ["O", "6c", 0.127, 0.5498, 0.7894]}, "method": {"name": "HSE06 supercell at one k-point, with the atoms held where r²SCAN left them after a search in PBEsol, and corrected for its size", "program": "VASP 6.6.1, with our DFT code for the band gap and the permittivities, and pydefect 0.10.1 for the correction"}, "notes": ["Only the nearest neighbours are listed, so longer bonds may be left out.", "The remaining notes are on the crystal's structure and ground state.", "The gap in r²SCAN is typically 20 to 30% too narrow, by our tests."], "caution": "Some of these results are doubtful; see the notes after them.", "structure": {"cell": {"a": 9.128, "c": 5.308}, "sites": [["Ga", "2b", "1/3", "2/3", 0], ["I", "6c", 0.0226, 0.3364, 0.642], ["O", "6c", 0.0482, 0.2207, 0.8928], ["O", "6c", 0.127, 0.5498, 0.7894], ["O", "6c", 0.1915, 0.7128, 0.2283]], "relaxed_in": "r²SCAN", "starting_structure": "a measured one from the Crystallography Open Database"}, "values": {"host_band_gap_eV": 4.91, "stable_charges": [3, 2, 1, 0, -1], "transition_levels": [{"charges": "+3/+2", "above_valence_band_eV": 0.82, "below_conduction_band_eV": 4.09}, {"charges": "+2/+1", "above_valence_band_eV": 1.18, "below_conduction_band_eV": 3.72}, {"charges": "+1/0", "above_valence_band_eV": 1.25, "below_conduction_band_eV": 3.66}, {"charges": "0/-1", "above_valence_band_eV": 2.17, "below_conduction_band_eV": 2.74}]}, "ground_state": {"method": "r²SCAN", "program": "our DFT code", "energy_above_hull_meV_per_atom": 0, "magnetic_order": "none"}, "notes_on_the_results": {"notes": ["Charges from +3 to −1 were calculated, in a supercell of 78 atoms whose images lie 10.6 Å apart. There, at one mean-value k-point, away from Γ, VASP relaxed 19 defect structures with PBEsol, and then, with r²SCAN, the best at each charge that the defect held. A relaxation stops, often at its first step in the second functional, once it is predicted to gain under 4 meV more in the first or 8 meV in the second, and that gain is counted. One that runs out of steps may have up to 50 meV left. The size correction (after Kumagai and Oba) uses a static permittivity of 6.7 to 8.8 by axis. Of three sites it is on the one that is lowest at a charge of −1, by 0.11 and 0.20 eV in PBEsol. Its other charges were started only there, and on another site its levels may differ.", "VASP then ran HSE06 on five of the defect's structures and on the perfect cell, with the atoms held. Those are the states that were stable in r²SCAN or might become so, and the hybrid hasn't tested any other charge. The valence-band top is the perfect cell's highest level, moved by r²SCAN's step from its k-point to the true top, and the gap of 4.9 eV is HSE06's by our DFT code. These values leave out spin–orbit coupling, which narrows the ground state's gap by 0.06 eV.", "As the Fermi level rises through the gap, the defect's charge goes from +3 to +2, then +1, then 0, then −1. (+3/+2) lies 0.82 eV above the valence-band top and 4.09 eV below the conduction-band bottom. (+2/+1) lies 1.18 eV above the valence-band top and 3.72 eV below the conduction-band bottom. (+1/0) lies 1.25 eV above the valence-band top and 3.66 eV below the conduction-band bottom. (0/−1) lies 2.17 eV above the valence-band top and 2.74 eV below the conduction-band bottom.", "Counting from the valence-band top, the study from r²SCAN's energies, in the same gap, has (+3/+2) at 0.92 eV; (+2/0) at 1.22 eV; (0/−1) at 2.19 eV.", "At a charge of −1, it has 1 I at 1.86 Å and 1 Ga at 1.94 Å, where O had 1 I at 1.86 Å and 1 Ga at 1.98 Å, and lies 0.3 Å off the site. At a charge of 0, with one unpaired electron and 81% of the atoms' spin on one N, it has 1 I at 1.96 Å and 1 Ga at 2.01 Å, where O had 1 I at 1.86 Å and 1 Ga at 1.98 Å. At a charge of +1, it has 1 O at 1.37 Å and 1 Ga at 2.00 Å, where O had 1 I at 1.86 Å and 1 Ga at 1.98 Å (of which 1 I is now 2.14 Å away), and lies 0.4 Å off the site, and one O atom has moved 1.5 Å towards the defect's site. At a charge of +2, with one unpaired electron and 62% of the atoms' spin on one N and one O, it has 1 O at 1.19 Å, where O had 1 I at 1.86 Å and 1 Ga at 1.98 Å (of which 1 Ga is now 2.36 Å away and 1 I is now 2.58 Å away), and lies 0.3 Å off the site, and one O atom has moved 1.8 Å towards the defect's site. At a charge of +3, it has 1 O at 1.19 Å and 1 Ga at 2.04 Å, where O had 1 I at 1.86 Å and 1 Ga at 1.98 Å (of which 1 I is now 3.29 Å away), and lies 1.1 Å off the site, and one Ga atom has moved 1.0 Å away from the defect's site.", "At a charge of +2, HSE06 leaves a force of 1.2 eV/Å, net of any in the perfect cell, on an atom, so that state might gain up to some tenths of an eV by relaxing.", "The charge +1 is stable by only 0.04 eV, which is within this method's error, so it may not be stable at all. HSE06 often makes so wide a gap too narrow, by a few tenths of an eV or, in the widest, by over 2 eV, so levels may lie further from one edge or both than is given, and one just inside the true gap may be missed."], "on_the_method": {"known_error": "Only two deep acceptors' levels were checked, which were 0.06 and 0.13 eV deeper than measured."}}, "run_times": {"this_property": ["Our DFT code, r²SCAN single point (26 atoms, 45 k-points): 16 s on 4 vCPUs (AMD EPYC).", "Our DFT code, HSE06 single point with band energies (26 atoms, 16 k-points, bands at 2 k-points): 63 s on 16 vCPUs (AMD EPYC).", "Our DFT code, r²SCAN single point with band energies (26 atoms, 96 k-points, bands at 4 k-points): 23 s on 4 vCPUs (AMD EPYC).", "Our DFT code, r²SCAN DFPT Γ-point phonons, permittivity and Born charges with their ground state (26 atoms, 45 k-points, further k-points of its own for the field's response): 76 s on 16 vCPUs (AMD EPYC).", "pydefect, finite-size charge corrections, 24 runs: 2 to 3 s each on 4 vCPUs (AMD EPYC), summing to 57 s.", "Its runs, timed or not, include those on the perfect crystal, and the semilocal search for the defect's structures."]}}